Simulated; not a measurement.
{"series": "A molecule breaks one of a surface atom's bonds (the etchant: H₂O; the proton's relay: none; the surface: amorphous Si₃N₄ with 4.3 NH₂ and 4.3 NH per nm²; the site: 2; the atom's end groups: (OH); the atom's bonds to the solid: 3; the kind of bond: one to the solid)", "what_changes": "the bond", "about": "These values are gathered from the members' own records, and the series may have further members that aren't given here. A pair of members is compared in the methods that have both. The methods disagree on it if two put it in opposite orders, each by more than any stated margin, and it's otherwise too close to tell if one is within that margin. Signs are counted likewise. A percentage is null where the mean size is within the margin. Agreement between methods doesn't show that they're right.", "quantities": [{"quantity": "the adsorption energy, in eV", "methods_and_checks": ["Plane-wave PAW DFT on slabs in VASP 6.6.1, with no zero-point terms. A learned potential proposed the structures, r²SCAN+rVV10 converged them, and any other method is a single point on those. Where 17 saddles from the same search were set against experiments, mostly for small molecules on silicon and metals, r²SCAN+rVV10's energy from the gas was off by 0.38 eV on average (70% of their mean size), and too low in 16. Against seven measured activation energies of eliminations from silanes, halodisilanes and germanes in the gas, r²SCAN+rVV10 with zero-point terms was off by 0.18 eV on average (8%), and missed our mark on the changes between like reactions (0.28 eV off, or about 100% of their mean size). On those molecules ωB97M-V (7%) and CCSD(T) (5%) met our marks. The highest step of one atom's removal didn't predict the measured activation energies of eight whole etches of Si and SiO₂, and missed our mark. Three of those, all by halogens or their atoms, had a stage for which no path to a stable product was found, and the other five were off by 0.8 eV on average (about 80%). These checks, and any counts of repeated searches, are from calculations in our DFT code, another code. The quickest 26 of 28 steps that were searched afresh in both codes had the same sort of outcome, though in one a search found only a part of the path. Their r²SCAN+rVV10 barriers and other energies differed by a mean 0.018 eV (under 2%), and by at most 0.05 eV but for two reaction energies (0.13 and 0.28 eV), whose searches probably found different products. The other 2 weren't compared. RPBE has no dispersion term, so can put a state that dispersion binds, as it does a large adsorbed molecule, far too high. The methods' agreement is therefore also counted without it."], "members": [{"member": "to *N (a back bond)", "note": "Its own record lists a doubt.", "r²SCAN+rVV10": -0.77, "HSE06-D3(BJ)": -0.74, "rev-vdW-DF2": -0.74, "RPBE": -0.36}, {"member": "to *NH (a back bond)", "note": "Its own record lists a doubt. The bond may stay as a dative one, so this is an addition across it.", "r²SCAN+rVV10": -0.74, "HSE06-D3(BJ)": -0.7, "rev-vdW-DF2": -0.68, "RPBE": -0.24}], "agreement": {"margin": 0.03, "all methods but RPBE": {"on_each_member's_sign": {"agree": 2, "disagree": 0}, "on_each_pair's_order": {"agree": 0, "disagree": 0, "too_close_to_tell": 1}}, "all methods": {"on_each_member's_sign": {"agree": 2, "disagree": 0}, "on_each_pair's_order": {"agree": 0, "disagree": 0, "too_close_to_tell": 1}}, "HSE06-D3(BJ) against r²SCAN+rVV10": {"on_each_member's_sign": {"agree": 2, "disagree": 0}, "on_each_pair's_order": {"agree": 0, "disagree": 0, "too_close_to_tell": 1}, "mean_difference": 0.035, "mean_absolute_difference_as_percent_of_the_mean_size": 4.6, "mean_absolute_difference_in_changes_between_members_as_percent_of_their_mean_size": 33.3}, "rev-vdW-DF2 against r²SCAN+rVV10": {"on_each_member's_sign": {"agree": 2, "disagree": 0}, "on_each_pair's_order": {"agree": 0, "disagree": 0, "too_close_to_tell": 1}, "mean_difference": 0.045, "mean_absolute_difference_as_percent_of_the_mean_size": 6.0, "mean_absolute_difference_in_changes_between_members_as_percent_of_their_mean_size": 100.0}, "RPBE against r²SCAN+rVV10": {"on_each_member's_sign": {"agree": 2, "disagree": 0}, "on_each_pair's_order": {"agree": 0, "disagree": 0, "too_close_to_tell": 1}, "mean_difference": 0.455, "mean_absolute_difference_as_percent_of_the_mean_size": 60.3, "mean_absolute_difference_in_changes_between_members_as_percent_of_their_mean_size": 300.0}}}]}